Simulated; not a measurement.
{"formula": "Sr7Mn4O13", "space_group": "P2_1/c", "property": "infrared spectrum", "method": {"name": "r²SCAN+U (U = 1.7 eV on Mn), from the harmonic vibrations at Γ and the Born charges, with those charges from Berry phases, and with the electronic permittivity in HSE06", "program": "dft", "known_error": "In our tests of r²SCAN on 200 measured infrared and Raman lines of 41 crystals, half of the frequencies were within 1.6% and nine in ten within 7%, soft ones worst, but no intensity was compared with a measurement; none of those tests was on a magnet."}, "notes": ["In our tests HSE06's electronic permittivity was 5% below the measured one in MnO, and 7 to 25% below PBEsol+U's in four oxides.", "By symmetry, the optical modes are 33Ag + 33Bg, seen in Raman spectra alone; and 38Au + 37Bu, seen in infrared spectra alone.", "Only a few kinds of bond are examined in naming a mode's motion, so it may also stretch others.", "The lines are at their harmonic, transverse frequencies. Stability away from Γ wasn't calculated. Intensities are areas, averaged over directions and for a mole of the formula as it's written. A relative one has the largest as 100, and is null where symmetry forbids the line. Brackets give the direction of the field that is absorbed. Only the main shares of the kinetic energy are given.", "The remaining notes are on the crystal's structure and ground state.", "In our tests on oxides, the gap in r²SCAN with a U missed measured ones by 0.5 eV on average, and was about as often too wide as too narrow.", "r²SCAN+U can choose the wrong magnetic order, or give one to a crystal that really has none."], "values": {"infrared_active_lines": 75, "strongest_line_cm-1": 470, "its_intensity_km_per_mol": 2299, "total_intensity_km_per_mol": 16013, "highest_polar_longitudinal_frequency_cm-1": 770, "lines": [{"frequency_cm-1": 73, "symmetry": "Au (∥ b)", "relative_intensity": 0, "raman_active": false, "kinetic_energy": "Sr 84%"}, {"frequency_cm-1": 74, "symmetry": "Bu (⊥ b)", "relative_intensity": 0, "raman_active": false, "kinetic_energy": "Sr 59%, O 27%"}, {"frequency_cm-1": 84, "symmetry": "Au (∥ b)", "relative_intensity": 0, "raman_active": false, "kinetic_energy": "Sr 73%"}, {"frequency_cm-1": 85, "symmetry": "Ag", "relative_intensity": null, "raman_active": true, "kinetic_energy": "Sr 82%"}, {"frequency_cm-1": 85, "symmetry": "Bg", "relative_intensity": null, "raman_active": true, "kinetic_energy": "Sr 79%"}, {"frequency_cm-1": 86, "symmetry": "Ag", "relative_intensity": null, "raman_active": true, "kinetic_energy": "Sr 77%"}, {"frequency_cm-1": 89, "symmetry": "Bu (⊥ b)", "relative_intensity": 4, "raman_active": false, "kinetic_energy": "Sr 79%"}, {"frequency_cm-1": 94, "symmetry": "Au (∥ b)", "relative_intensity": 0, "raman_active": false, "kinetic_energy": "Sr 97%"}, {"frequency_cm-1": 96, "symmetry": "Ag", "relative_intensity": null, "raman_active": true, "kinetic_energy": "Sr 70%, Mn 16%"}, {"frequency_cm-1": 96, "symmetry": "Bg", "relative_intensity": null, "raman_active": true, "kinetic_energy": "Sr 95%"}, {"frequency_cm-1": 99, "symmetry": "Au (∥ b)", "relative_intensity": 2, "raman_active": false, "kinetic_energy": "Sr 82%, O 16%"}, {"frequency_cm-1": 102, "symmetry": "Bu (⊥ b)", "relative_intensity": 2, "raman_active": false, "kinetic_energy": "Sr 85%"}, {"frequency_cm-1": 108, "symmetry": "Bg", "relative_intensity": null, "raman_active": true, "kinetic_energy": "Sr 84%"}, {"frequency_cm-1": 108, "symmetry": "Ag", "relative_intensity": null, "raman_active": true, "kinetic_energy": "Sr 78%"}, {"frequency_cm-1": 108, "symmetry": "Bu (⊥ b)", "relative_intensity": 3, "raman_active": false, "kinetic_energy": "Sr 93%"}, {"frequency_cm-1": 109, "symmetry": "Au (∥ b)", "relative_intensity": 0, "raman_active": false, "kinetic_energy": "Sr 86%"}, {"frequency_cm-1": 114, "symmetry": "Au (∥ b)", "relative_intensity": 4, "raman_active": false, "kinetic_energy": "Sr 62%, O 19%, Mn 19%"}, {"frequency_cm-1": 114, "symmetry": "Ag", "relative_intensity": null, "raman_active": true, "kinetic_energy": "Sr 81%"}, {"frequency_cm-1": 118, "symmetry": "Bu (⊥ b)", "relative_intensity": 7, "raman_active": false, "kinetic_energy": "Sr 75%, O 17%"}, {"frequency_cm-1": 120, "symmetry": "Ag", "relative_intensity": null, "raman_active": true, "kinetic_energy": "Sr 92%"}, {"frequency_cm-1": 122, "symmetry": "Bg", "relative_intensity": null, "raman_active": true, "kinetic_energy": "Sr 94%"}, {"frequency_cm-1": 124, "symmetry": "Bu (⊥ b)", "relative_intensity": 6, "raman_active": false, "kinetic_energy": "Sr 87%"}, {"frequency_cm-1": 125, "symmetry": "Au (∥ b)", "relative_intensity": 5, "raman_active": false, "kinetic_energy": "Sr 62%, Mn 23%, O 15%"}, {"frequency_cm-1": 129, "symmetry": "Bg", "relative_intensity": null, "raman_active": true, "kinetic_energy": "Sr 89%"}, {"frequency_cm-1": 130, "symmetry": "Bu (⊥ b)", "relative_intensity": 0, "raman_active": false, "kinetic_energy": "Sr 67%, O 24%"}, {"frequency_cm-1": 132, "symmetry": "Au (∥ b)", "relative_intensity": 0, "raman_active": false, "kinetic_energy": "O 47%, Sr 46%"}, {"frequency_cm-1": 136, "symmetry": "Bg", "relative_intensity": null, "raman_active": true, "kinetic_energy": "Sr 69%, O 20%"}, {"frequency_cm-1": 137, "symmetry": "Ag", "relative_intensity": null, "raman_active": true, "kinetic_energy": "Sr 73%"}, {"frequency_cm-1": 141, "symmetry": "Au (∥ b)", "relative_intensity": 0, "raman_active": false, "kinetic_energy": "Sr 59%, O 31%"}, {"frequency_cm-1": 142, "symmetry": "Bu (⊥ b)", "relative_intensity": 6, "raman_active": false, "kinetic_energy": "Sr 47%, O 45%"}, {"frequency_cm-1": 143, "symmetry": "Bg", "relative_intensity": null, "raman_active": true, "kinetic_energy": "Sr 69%, O 24%"}, {"frequency_cm-1": 145, "symmetry": "Au (∥ b)", "relative_intensity": 3, "raman_active": false, "kinetic_energy": "Sr 75%"}, {"frequency_cm-1": 149, "symmetry": "Bg", "relative_intensity": null, "raman_active": true, "kinetic_energy": "Sr 58%, O 33%"}, {"frequency_cm-1": 152, "symmetry": "Bu (⊥ b)", "relative_intensity": 3, "raman_active": false, "kinetic_energy": "Sr 84%"}, {"frequency_cm-1": 154, "symmetry": "Au (∥ b)", "relative_intensity": 12, "raman_active": false, "kinetic_energy": "Sr 49%, O 30%, Mn 21%"}, {"frequency_cm-1": 157, "symmetry": "Au (∥ b)", "relative_intensity": 4, "raman_active": false, "kinetic_energy": "Sr 64%, O 28%"}, {"frequency_cm-1": 158, "symmetry": "Bu (⊥ b)", "relative_intensity": 0, "raman_active": false, "kinetic_energy": "Sr 46%, O 34%, Mn 19%"}, {"frequency_cm-1": 160, "symmetry": "Ag", "relative_intensity": null, "raman_active": true, "kinetic_energy": "Sr 65%, Mn 19%, O 15%"}, {"frequency_cm-1": 162, "symmetry": "Bu (⊥ b)", "relative_intensity": 10, "raman_active": false, "kinetic_energy": "Sr 35%, Mn 33%, O 32%"}, {"frequency_cm-1": 163, "symmetry": "Au (∥ b)", "relative_intensity": 2, "raman_active": false, "kinetic_energy": "Sr 44%, O 35%, Mn 21%"}, {"frequency_cm-1": 167, "symmetry": "Bg", "relative_intensity": null, "raman_active": true, "kinetic_energy": "Sr 55%, Mn 28%, O 17%"}, {"frequency_cm-1": 171, "symmetry": "Bu (⊥ b)", "relative_intensity": 7, "raman_active": false, "kinetic_energy": "Sr 74%, O 17%"}, {"frequency_cm-1": 171, "symmetry": "Bg", "relative_intensity": null, "raman_active": true, "kinetic_energy": "O 44%, Mn 31%, Sr 26%", "motion": "turns Mn₄O₁₃ groups"}, {"frequency_cm-1": 173, "symmetry": "Au (∥ b)", "relative_intensity": 1, "raman_active": false, "kinetic_energy": "Sr 56%, O 28%, Mn 16%"}, {"frequency_cm-1": 174, "symmetry": "Ag", "relative_intensity": null, "raman_active": true, "kinetic_energy": "Sr 55%, O 24%, Mn 21%"}, {"frequency_cm-1": 178, "symmetry": "Ag", "relative_intensity": null, "raman_active": true, "kinetic_energy": "Sr 37%, O 35%, Mn 28%"}, {"frequency_cm-1": 180, "symmetry": "Ag", "relative_intensity": null, "raman_active": true, "kinetic_energy": "Sr 70%, O 21%"}, {"frequency_cm-1": 181, "symmetry": "Bu (⊥ b)", "relative_intensity": 1, "raman_active": false, "kinetic_energy": "Sr 60%, O 34%"}, {"frequency_cm-1": 183, "symmetry": "Bg", "relative_intensity": null, "raman_active": true, "kinetic_energy": "Sr 46%, Mn 34%, O 21%"}, {"frequency_cm-1": 184, "symmetry": "Au (∥ b)", "relative_intensity": 9, "raman_active": false, "kinetic_energy": "Sr 60%, O 23%, Mn 17%"}, {"frequency_cm-1": 190, "symmetry": "Bg", "relative_intensity": null, "raman_active": true, "kinetic_energy": "Sr 44%, Mn 35%, O 21%"}, {"frequency_cm-1": 191, "symmetry": "Bu (⊥ b)", "relative_intensity": 8, "raman_active": false, "kinetic_energy": "Sr 50%, O 31%, Mn 19%"}, {"frequency_cm-1": 196, "symmetry": "Au (∥ b)", "relative_intensity": 7, "raman_active": false, "kinetic_energy": "O 61%, Sr 33%"}, {"frequency_cm-1": 199, "symmetry": "Ag", "relative_intensity": null, "raman_active": true, "kinetic_energy": "O 50%, Sr 34%, Mn 16%"}, {"frequency_cm-1": 206, "symmetry": "Bu (⊥ b)", "relative_intensity": 15, "raman_active": false, "kinetic_energy": "Sr 49%, O 37%"}, {"frequency_cm-1": 208, "symmetry": "Au (∥ b)", "relative_intensity": 0, "raman_active": false, "kinetic_energy": "O 55%, Sr 32%"}, {"frequency_cm-1": 217, "symmetry": "Ag", "relative_intensity": null, "raman_active": true, "kinetic_energy": "O 44%, Sr 30%, Mn 26%"}, {"frequency_cm-1": 218, "symmetry": "Bu (⊥ b)", "relative_intensity": 21, "raman_active": false, "kinetic_energy": "O 56%, Sr 34%"}, {"frequency_cm-1": 222, "symmetry": "Bg", "relative_intensity": null, "raman_active": true, "kinetic_energy": "Sr 36%, O 36%, Mn 28%"}, {"frequency_cm-1": 224, "symmetry": "Ag", "relative_intensity": null, "raman_active": true, "kinetic_energy": "O 62%, Sr 23%"}, {"frequency_cm-1": 227, "symmetry": "Bg", "relative_intensity": null, "raman_active": true, "kinetic_energy": "Mn 45%, O 43%", "motion": "bends Mn₄O₁₃ groups"}, {"frequency_cm-1": 232, "symmetry": "Au (∥ b)", "relative_intensity": 10, "raman_active": false, "kinetic_energy": "O 55%, Mn 24%, Sr 21%", "motion": "bends Mn₄O₁₃ groups"}, {"frequency_cm-1": 237, "symmetry": "Au (∥ b)", "relative_intensity": 0, "raman_active": false, "kinetic_energy": "O 47%, Mn 43%", "motion": "bends Mn₄O₁₃ groups"}, {"frequency_cm-1": 238, "symmetry": "Bu (⊥ b)", "relative_intensity": 15, "raman_active": false, "kinetic_energy": "O 57%, Mn 24%, Sr 19%", "motion": "bends Mn₄O₁₃ groups"}, {"frequency_cm-1": 242, "symmetry": "Bg", "relative_intensity": null, "raman_active": true, "kinetic_energy": "O 68%, Mn 22%", "motion": "bends Mn₄O₁₃ groups"}, {"frequency_cm-1": 244, "symmetry": "Bu (⊥ b)", "relative_intensity": 0, "raman_active": false, "kinetic_energy": "O 82%", "motion": "bends Mn₄O₁₃ groups"}, {"frequency_cm-1": 252, "symmetry": "Ag", "relative_intensity": null, "raman_active": true, "kinetic_energy": "O 72%, Mn 22%", "motion": "bends Mn₄O₁₃ groups"}, {"frequency_cm-1": 256, "symmetry": "Au (∥ b)", "relative_intensity": 0, "raman_active": false, "kinetic_energy": "O 70%, Mn 19%", "motion": "bends Mn₄O₁₃ groups"}, {"frequency_cm-1": 256, "symmetry": "Ag", "relative_intensity": null, "raman_active": true, "kinetic_energy": "O 61%, Mn 32%", "motion": "bends Mn₄O₁₃ groups"}, {"frequency_cm-1": 261, "symmetry": "Bg", "relative_intensity": null, "raman_active": true, "kinetic_energy": "O 63%, Mn 35%", "motion": "bends Mn₄O₁₃ groups"}, {"frequency_cm-1": 262, "symmetry": "Bu (⊥ b)", "relative_intensity": 5, "raman_active": false, "kinetic_energy": "O 52%, Mn 44%", "motion": "bends Mn₄O₁₃ groups"}, {"frequency_cm-1": 265, "symmetry": "Ag", "relative_intensity": null, "raman_active": true, "kinetic_energy": "O 85%", "motion": "bends Mn₄O₁₃ groups"}, {"frequency_cm-1": 270, "symmetry": "Bg", "relative_intensity": null, "raman_active": true, "kinetic_energy": "O 87%", "motion": "bends Mn₄O₁₃ groups"}, {"frequency_cm-1": 272, "symmetry": "Bu (⊥ b)", "relative_intensity": 1, "raman_active": false, "kinetic_energy": "O 64%, Mn 31%", "motion": "bends Mn₄O₁₃ groups"}, {"frequency_cm-1": 277, "symmetry": "Au (∥ b)", "relative_intensity": 0, "raman_active": false, "kinetic_energy": "O 81%", "motion": "bends Mn₄O₁₃ groups"}, {"frequency_cm-1": 280, "symmetry": "Ag", "relative_intensity": null, "raman_active": true, "kinetic_energy": "O 74%, Mn 25%", "motion": "bends Mn₄O₁₃ groups"}, {"frequency_cm-1": 288, "symmetry": "Au (∥ b)", "relative_intensity": 1, "raman_active": false, "kinetic_energy": "O 73%, Mn 24%", "motion": "bends Mn₄O₁₃ groups"}, {"frequency_cm-1": 290, "symmetry": "Bu (⊥ b)", "relative_intensity": 12, "raman_active": false, "kinetic_energy": "O 71%, Mn 23%", "motion": "bends Mn₄O₁₃ groups"}, {"frequency_cm-1": 293, "symmetry": "Ag", "relative_intensity": null, "raman_active": true, "kinetic_energy": "O 61%, Mn 35%", "motion": "bends Mn₄O₁₃ groups"}, {"frequency_cm-1": 299, "symmetry": "Bu (⊥ b)", "relative_intensity": 0, "raman_active": false, "kinetic_energy": "O 52%, Mn 45%", "motion": "bends Mn₄O₁₃ groups"}, {"frequency_cm-1": 300, "symmetry": "Bg", "relative_intensity": null, "raman_active": true, "kinetic_energy": "O 76%, Mn 20%", "motion": "bends Mn₄O₁₃ groups"}, {"frequency_cm-1": 308, "symmetry": "Au (∥ b)", "relative_intensity": 2, "raman_active": false, "kinetic_energy": "O 58%, Mn 35%", "motion": "bends Mn₄O₁₃ groups"}, {"frequency_cm-1": 309, "symmetry": "Bg", "relative_intensity": null, "raman_active": true, "kinetic_energy": "O 60%, Mn 34%", "motion": "bends Mn₄O₁₃ groups"}, {"frequency_cm-1": 311, "symmetry": "Ag", "relative_intensity": null, "raman_active": true, "kinetic_energy": "O 64%, Mn 33%", "motion": "bends Mn₄O₁₃ groups"}, {"frequency_cm-1": 312, "symmetry": "Bu (⊥ b)", "relative_intensity": 0, "raman_active": false, "kinetic_energy": "O 77%, Mn 20%", "motion": "bends Mn₄O₁₃ groups"}, {"frequency_cm-1": 317, "symmetry": "Bg", "relative_intensity": null, "raman_active": true, "kinetic_energy": "O 65%, Mn 29%", "motion": "bends Mn₄O₁₃ groups"}, {"frequency_cm-1": 317, "symmetry": "Au (∥ b)", "relative_intensity": 2, "raman_active": false, "kinetic_energy": "O 65%, Mn 28%", "motion": "bends Mn₄O₁₃ groups"}, {"frequency_cm-1": 335, "symmetry": "Ag", "relative_intensity": null, "raman_active": true, "kinetic_energy": "O 57%, Mn 42%", "motion": "bends Mn₄O₁₃ groups"}, {"frequency_cm-1": 337, "symmetry": "Bg", "relative_intensity": null, "raman_active": true, "kinetic_energy": "O 68%, Mn 29%", "motion": "stretches Mn–O"}, {"frequency_cm-1": 345, "symmetry": "Ag", "relative_intensity": null, "raman_active": true, "kinetic_energy": "O 89%", "motion": "bends Mn₄O₁₃ groups"}, {"frequency_cm-1": 351, "symmetry": "Bg", "relative_intensity": null, "raman_active": true, "kinetic_energy": "O 80%, Mn 19%", "motion": "bends Mn₄O₁₃ groups"}, {"frequency_cm-1": 356, "symmetry": "Au (∥ b)", "relative_intensity": 9, "raman_active": false, "kinetic_energy": "O 86%", "motion": "bends Mn₄O₁₃ groups"}, {"frequency_cm-1": 358, "symmetry": "Bu (⊥ b)", "relative_intensity": 28, "raman_active": false, "kinetic_energy": "O 84%, Mn 15%", "motion": "bends Mn₄O₁₃ groups"}, {"frequency_cm-1": 368, "symmetry": "Bu (⊥ b)", "relative_intensity": 7, "raman_active": false, "kinetic_energy": "O 81%, Mn 19%", "motion": "bends Mn₄O₁₃ groups"}, {"frequency_cm-1": 370, "symmetry": "Au (∥ b)", "relative_intensity": 6, "raman_active": false, "kinetic_energy": "O 83%, Mn 16%", "motion": "bends Mn₄O₁₃ groups"}, {"frequency_cm-1": 377, "symmetry": "Bu (⊥ b)", "relative_intensity": 45, "raman_active": false, "kinetic_energy": "O 84%, Mn 16%"}, {"frequency_cm-1": 381, "symmetry": "Bg", "relative_intensity": null, "raman_active": true, "kinetic_energy": "O 95%"}, {"frequency_cm-1": 382, "symmetry": "Ag", "relative_intensity": null, "raman_active": true, "kinetic_energy": "O 79%, Mn 20%"}, {"frequency_cm-1": 395, "symmetry": "Au (∥ b)", "relative_intensity": 0, "raman_active": false, "kinetic_energy": "O 97%", "motion": "bends Mn₄O₁₃ groups"}, {"frequency_cm-1": 397, "symmetry": "Bu (⊥ b)", "relative_intensity": 8, "raman_active": false, "kinetic_energy": "O 86%", "motion": "bends Mn₄O₁₃ groups"}, {"frequency_cm-1": 403, "symmetry": "Bg", "relative_intensity": null, "raman_active": true, "kinetic_energy": "O 90%", "motion": "bends Mn₄O₁₃ groups"}, {"frequency_cm-1": 404, "symmetry": "Ag", "relative_intensity": null, "raman_active": true, "kinetic_energy": "O 88%", "motion": "bends Mn₄O₁₃ groups"}, {"frequency_cm-1": 407, "symmetry": "Bu (⊥ b)", "relative_intensity": 29, "raman_active": false, "kinetic_energy": "O 85%", "motion": "bends Mn₄O₁₃ groups"}, {"frequency_cm-1": 409, "symmetry": "Ag", "relative_intensity": null, "raman_active": true, "kinetic_energy": "O 71%, Mn 29%", "motion": "bends Mn₄O₁₃ groups"}, {"frequency_cm-1": 413, "symmetry": "Au (∥ b)", "relative_intensity": 8, "raman_active": false, "kinetic_energy": "O 77%, Mn 20%"}, {"frequency_cm-1": 424, "symmetry": "Bg", "relative_intensity": null, "raman_active": true, "kinetic_energy": "O 79%, Mn 20%", "motion": "bends Mn₄O₁₃ groups"}, {"frequency_cm-1": 430, "symmetry": "Ag", "relative_intensity": null, "raman_active": true, "kinetic_energy": "O 96%", "motion": "bends Mn₄O₁₃ groups"}, {"frequency_cm-1": 430, "symmetry": "Au (∥ b)", "relative_intensity": 2, "raman_active": false, "kinetic_energy": "O 78%, Mn 21%", "motion": "bends Mn₄O₁₃ groups"}, {"frequency_cm-1": 432, "symmetry": "Bu (⊥ b)", "relative_intensity": 2, "raman_active": false, "kinetic_energy": "O 91%", "motion": "bends Mn₄O₁₃ groups"}, {"frequency_cm-1": 439, "symmetry": "Au (∥ b)", "relative_intensity": 0, "raman_active": false, "kinetic_energy": "O 91%", "motion": "stretches Mn–O"}, {"frequency_cm-1": 445, "symmetry": "Au (∥ b)", "relative_intensity": 0, "raman_active": false, "kinetic_energy": "O 95%", "motion": "stretches Mn–O"}, {"frequency_cm-1": 451, "symmetry": "Au (∥ b)", "relative_intensity": 15, "raman_active": false, "kinetic_energy": "O 78%, Mn 22%", "motion": "stretches Mn–O"}, {"frequency_cm-1": 451, "symmetry": "Bg", "relative_intensity": null, "raman_active": true, "kinetic_energy": "O 89%", "motion": "bends Mn₄O₁₃ groups"}, {"frequency_cm-1": 453, "symmetry": "Ag", "relative_intensity": null, "raman_active": true, "kinetic_energy": "O 87%", "motion": "stretches Mn–O"}, {"frequency_cm-1": 454, "symmetry": "Bu (⊥ b)", "relative_intensity": 5, "raman_active": false, "kinetic_energy": "O 97%", "motion": "bends Mn₄O₁₃ groups"}, {"frequency_cm-1": 468, "symmetry": "Ag", "relative_intensity": null, "raman_active": true, "kinetic_energy": "O 68%, Mn 31%", "motion": "stretches Mn–O"}, {"frequency_cm-1": 470, "symmetry": "Bu (⊥ b)", "relative_intensity": 100, "raman_active": false, "kinetic_energy": "O 77%, Mn 23%", "motion": "stretches Mn–O"}, {"frequency_cm-1": 486, "symmetry": "Au (∥ b)", "relative_intensity": 0, "raman_active": false, "kinetic_energy": "O 78%, Mn 21%", "motion": "stretches Mn–O"}, {"frequency_cm-1": 491, "symmetry": "Bg", "relative_intensity": null, "raman_active": true, "kinetic_energy": "O 82%, Mn 17%", "motion": "stretches Mn–O"}, {"frequency_cm-1": 497, "symmetry": "Bu (⊥ b)", "relative_intensity": 4, "raman_active": false, "kinetic_energy": "O 90%", "motion": "stretches Mn–O"}, {"frequency_cm-1": 511, "symmetry": "Bg", "relative_intensity": null, "raman_active": true, "kinetic_energy": "O 88%", "motion": "stretches Mn–O"}, {"frequency_cm-1": 513, "symmetry": "Bu (⊥ b)", "relative_intensity": 0, "raman_active": false, "kinetic_energy": "O 83%, Mn 17%", "motion": "stretches Mn–O"}, {"frequency_cm-1": 514, "symmetry": "Bg", "relative_intensity": null, "raman_active": true, "kinetic_energy": "O 77%, Mn 22%", "motion": "stretches Mn–O"}, {"frequency_cm-1": 517, "symmetry": "Ag", "relative_intensity": null, "raman_active": true, "kinetic_energy": "O 80%, Mn 19%", "motion": "stretches Mn–O"}, {"frequency_cm-1": 536, "symmetry": "Bg", "relative_intensity": null, "raman_active": true, "kinetic_energy": "O 84%, Mn 16%", "motion": "stretches Mn–O"}, {"frequency_cm-1": 546, "symmetry": "Au (∥ b)", "relative_intensity": 2, "raman_active": false, "kinetic_energy": "O 85%", "motion": "stretches Mn–O"}, {"frequency_cm-1": 557, "symmetry": "Ag", "relative_intensity": null, "raman_active": true, "kinetic_energy": "O 85%", "motion": "stretches Mn–O symmetrically"}, {"frequency_cm-1": 570, "symmetry": "Au (∥ b)", "relative_intensity": 66, "raman_active": false, "kinetic_energy": "O 81%, Mn 19%", "motion": "stretches Mn–O antisymmetrically"}, {"frequency_cm-1": 574, "symmetry": "Ag", "relative_intensity": null, "raman_active": true, "kinetic_energy": "O 82%, Mn 18%", "motion": "stretches Mn–O antisymmetrically"}, {"frequency_cm-1": 579, "symmetry": "Bu (⊥ b)", "relative_intensity": 62, "raman_active": false, "kinetic_energy": "O 80%, Mn 19%", "motion": "stretches Mn–O antisymmetrically"}, {"frequency_cm-1": 603, "symmetry": "Bg", "relative_intensity": null, "raman_active": true, "kinetic_energy": "O 85%", "motion": "stretches Mn–O"}, {"frequency_cm-1": 608, "symmetry": "Au (∥ b)", "relative_intensity": 23, "raman_active": false, "kinetic_energy": "O 87%", "motion": "stretches Mn–O"}, {"frequency_cm-1": 612, "symmetry": "Ag", "relative_intensity": null, "raman_active": true, "kinetic_energy": "O 89%", "motion": "stretches Mn–O"}, {"frequency_cm-1": 625, "symmetry": "Bu (⊥ b)", "relative_intensity": 8, "raman_active": false, "kinetic_energy": "O 89%", "motion": "stretches Mn–O"}, {"frequency_cm-1": 635, "symmetry": "Bg", "relative_intensity": null, "raman_active": true, "kinetic_energy": "O 87%", "motion": "stretches Mn–O symmetrically"}, {"frequency_cm-1": 636, "symmetry": "Au (∥ b)", "relative_intensity": 0, "raman_active": false, "kinetic_energy": "O 89%", "motion": "stretches Mn–O"}, {"frequency_cm-1": 642, "symmetry": "Bu (⊥ b)", "relative_intensity": 33, "raman_active": false, "kinetic_energy": "O 86%", "motion": "stretches Mn–O"}, {"frequency_cm-1": 661, "symmetry": "Bg", "relative_intensity": null, "raman_active": true, "kinetic_energy": "O 83%, Mn 16%", "motion": "stretches Mn–O"}, {"frequency_cm-1": 665, "symmetry": "Ag", "relative_intensity": null, "raman_active": true, "kinetic_energy": "O 89%", "motion": "stretches Mn–O symmetrically"}, {"frequency_cm-1": 740, "symmetry": "Au (∥ b)", "relative_intensity": 25, "raman_active": false, "kinetic_energy": "O 93%", "motion": "stretches Mn–O antisymmetrically"}, {"frequency_cm-1": 754, "symmetry": "Bu (⊥ b)", "relative_intensity": 8, "raman_active": false, "kinetic_energy": "O 92%", "motion": "stretches Mn–O antisymmetrically"}]}, "structure": {"cell": {"a": 6.864, "b": 9.801, "c": 10.085, "beta": 94.28}, "sites": [["Sr", "2a", 0, 0, 0], ["Sr", "4e", 0.1634, 0.1407, 0.3017], ["Sr", "4e", 0.336, 0.011, 0.6616], ["Sr", "4e", 0.4938, 0.1782, 0.0372], ["Mn", "4e", 0.0747, 0.6649, 0.9236], ["Mn", "4e", 0.2688, 0.6768, 0.7203], ["O", "2c", 0, 0, 0.5], ["O", "4e", 0.0046, 0.6064, 0.7275], ["O", "4e", 0.1608, 0.2461, 0.544], ["O", "4e", 0.1727, 0.6733, 0.3331], ["O", "4e", 0.3386, 0.5904, 0.9157], ["O", "4e", 0.3453, 0.5281, 0.6222], ["O", "4e", 0.4974, 0.2284, 0.2993]], "relaxed_in": "r²SCAN+U (U = 1.7 eV on Mn)", "starting_structure": "a calculated one from the Materials Project"}, "ground_state": {"method": "r²SCAN+U", "program": "dft", "energy_above_hull_meV_per_atom": 25, "magnetic_order": "antiferromagnetic"}, "notes_on_the_results": {"notes": ["The Born charges, as means over directions and each element's atoms, are 2.56 for Sr, 2.67 for Mn and −2.20 for O. A line's dipole needn't follow from the mean Born charges, since their principal values run from 1.73 to 3.24 for Sr, from 1.45 to 3.85 for Mn and from −4.28 to −1.18 for O."]}, "run_times": {"this_property": ["r²SCAN+U finite-difference Γ-point phonons with their ground state (48 atoms, 24 k-points, spin-polarised): 68 min on 16 vCPUs (AMD EPYC).", "r²SCAN+U single point with Berry-phase polarisation, 73 runs (48 atoms, 45 k-points, spin-polarised): 66 s to 2.1 min each on 16 vCPUs (AMD EPYC), summing to 1.9 h.", "HSE06 single point (48 atoms, 12 k-points, spin-polarised): 29 min on 16 vCPUs (AMD EPYC).", "HSE06 DFPT permittivity and Born charges with their ground state (48 atoms, 12 k-points, further k-points of its own for the field's response, spin-polarised): 27 min on 32 vCPUs (AMD EPYC).", "Together these used 71 vCPU-hours."]}}